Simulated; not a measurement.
{"formula": "MgCoMn3O8", "space_group": "C2/m", "property": "relaxed structure and formation energy", "method": {"name": "r²SCAN+U (U = 2.3 eV on Co and 1.7 eV on Mn)", "program": "dft", "known_error": "On oxides and halides with a U in our tests, it missed measured formation enthalpies by 0.03 eV per atom and volumes by 1% on average. Its competing phases and elements may have used any of our builds. Put on one zero, their energies agreed within 0.13 meV per atom in nine of ten, but about one magnetic run in fifty ended in another state."}, "notes": ["A learned potential took the relaxation's first steps, and DFT finished it. No distortion of lower symmetry was looked for, except any that an order of spins or orbitals brings, so the crystal may be unstable against one.", "The hull is built from a list of measured and predicted phases of these elements, in the same method. Most of those were relaxed by a learned potential and then loosely by DFT, which in a few left the potential's cell as it was.", "The energies of the metals with a U, and of O₂, F₂ and Cl₂, each have a shift that is fitted to measured formation enthalpies.", "A label such as Mn1 counts that element's sites, in the structure's order.", "The formation energy is relative to hcp Mg, Co's fitted energy, Mn's fitted energy and O₂'s fitted energy.", "The relaxed crystal is itself among the listed phases, one from the Materials Project.", "In our tests on oxides, the gap in r²SCAN with a U missed measured ones by 0.5 eV on average, and was about as often too wide as too narrow.", "r²SCAN+U can choose the wrong magnetic order, or give one to a crystal that really has none."], "caution": "Some of these results are doubtful; see the notes after them.", "structure": {"cell": {"a": 10.119, "b": 5.644, "c": 5.808, "beta": 122.69}, "sites": [["Mg", "2a", 0, 0, 0], ["Co", "2c", 0, 0, 0.5], ["Mn", "2d", 0, 0.5, 0.5], ["Mn", "4f", 0.25, 0.25, 0.5], ["O", "4i", 0.2274, 0, 0.6966], ["O", "4i", 0.2415, 0, 0.2753], ["O", "8j", 0.0253, 0.2467, 0.2998]], "relaxed_in": "r²SCAN+U (U = 2.3 eV on Co and 1.7 eV on Mn)", "before_relaxation": {"source": "a calculated one from the Materials Project", "space_group": "C2/m", "cell": {"a": 10.26, "b": 5.742, "c": 5.907, "beta": 122.74}, "sites": [["Mg", "2a", 0, 0, 0], ["Co", "2c", 0, 0, 0.5], ["Mn", "2d", 0, 0.5, 0.5], ["Mn", "4f", 0.25, 0.25, 0.5], ["O", "4i", 0.2267, 0, 0.6961], ["O", "4i", 0.2421, 0, 0.276], ["O", "8j", 0.0244, 0.245, 0.2996]]}}, "values": {"formation_energy_eV_per_atom": -1.916, "energy_above_hull_meV_per_atom": 80, "band_gap_eV": 1.09, "gap_is_direct": false, "least_direct_gap_eV": 1.5, "density_g_per_cm3": 4.47, "volume_Å3_per_atom": 10.74, "magnetic_order": "ferromagnetic", "kind_of_order_is_decided_in_this_method": false, "net_moment_μB_per_formula_unit": 10.0, "dimensions_of_bonding": 3, "is_polar": false, "nearest_neighbours_Å": {"Mn–O": 1.89, "Co–O": 1.92, "Mg–O": 2.08}, "neighbours": {"Mg": "6 O (2 at 2.08 and 4 at 2.13 Å) [MgO₆ octahedron, angles 78 to 102°]", "Co": "6 O (4 at 1.92 and 2 at 1.94 Å) [CoO₆ octahedron, angles 82 to 98°]", "Mn1": "6 O (4 at 1.94 and 2 at 2.20 Å) [MnO₆ octahedron, uneven bonds, angles 82 to 98°]", "Mn2": "6 O (2 at 1.89, 2 at 1.91 and 2 at 1.92 Å) [MnO₆ octahedron, angles 82 to 98°]", "O1": "2 Mn at 1.91 Å and 1 Co at 1.94 Å", "O2": "3 Mn (2 at 1.89 and 1 at 2.20 Å) and 1 Mg at 2.08 Å", "O3": "2 Mn at 1.92 and 1.94 Å, 1 Co at 1.92 Å and 1 Mg at 2.13 Å"}, "shortest_distances_of_other_pairs_Å": {"Co–Mn": 2.82, "Mn–Mn": 2.82, "Mg–Co": 2.9, "Mg–Mn": 2.98}, "lowest_mixture_of_other_formulas": [{"formula": "Co2Mn3O8", "space_group": "Pmn2_1", "share_of_atoms": 0.5, "formation_energy_eV_per_atom": -1.723, "structure_is_from": "the Materials Project"}, {"formula": "Mg2Mn3O8", "space_group": "R-3m", "share_of_atoms": 0.5, "formation_energy_eV_per_atom": -2.27, "structure_is_by_analogy": true}], "energy_above_that_mixture_meV_per_atom": 80}, "notes_on_the_results": {"notes": ["Through its 6 O, Mg shares edges with 2 Co and 4 Mn, and corners with 6 Mn. Through its 6 O, Co shares edges with 2 Mg and 6 Mn. Through its 6 O, Mn1 shares edges with 2 Co and 4 Mn, and corners with 6 Mg. Through its 6 O, Mn2 shares edges with 2 Mg, 2 Co and 4 Mn.", "Another structure of this formula, one from the Materials Project in space group Cm, lies 4 meV per atom below the crystal, which counts as a tie, and has nearly the same volume.", "The magnetic order is undecided, since the lowest states are too close to rank with confidence.", "The gap depends on the order: in r²SCAN+U and on the same k-points, another state, with opposed spins and no net moment, has a gap that is 0.10 eV wider.", "Occupations of the d shells' natural orbitals, out of 1 for each spin, with U = 2.3 eV on Co and 1.7 eV on Mn: Co, majority 1.00, 0.99 × 2, 0.36, 0.34 and minority 0.99 × 3, 0.33, 0.32; Mn1, majority 1.00, 0.99 × 3, 0.45 and minority 0.24, 0.15, 0.08, 0.06 × 2; Mn2, majority 0.99 × 3, 0.51, 0.50 and minority 0.35, 0.32, 0.13, 0.11, 0.10.", "The electrons with a U may settle in several states, and this is the lowest that a search found in this cell.", "The band gap is indirect, from Γ to a point near k = (1, 0.49, −0.5). Both edges of the gap belong to the majority spin. The least direct gap within one spin lies at a point near k = (0, 0.39, 0.5). Here k is in the reciprocal axes of the conventional cell."]}, "run_times": {"relaxation_and_ground_state": ["The learned potential PET-OMat, first guess at the structure, which DFT may not use (13 atoms): 11 s on 4 vCPUs (Intel Xeon).", "r²SCAN+U single point, 19 runs (spin-polarised): from 9 s (13 atoms, 48 k-points, light settings) to 42 s (26 atoms, 24 k-points, light settings) on 4 vCPUs (AMD EPYC), summing to 7.6 min.", "r²SCAN+U single point, 6 runs (spin-polarised): from 6 s (13 atoms, 120 k-points, light settings) to 34 s (26 atoms, 160 k-points) on 16 vCPUs (AMD EPYC), summing to 1.8 min.", "r²SCAN+U search for the lowest filling of the orbitals, 3 runs (13 atoms, 16 k-points, spin-polarised, light settings): 12 s to 5.8 min each on 4 vCPUs (AMD EPYC), summing to 9.4 min.", "r²SCAN+U relaxation, 2 runs (spin-polarised): 15 s (13 atoms, 4×4×4 k-mesh, 7 steps) and 20 s (26 atoms, 36 k-points, 6 steps) on 16 vCPUs (AMD EPYC).", "r²SCAN+U single point with band energies, 2 runs (13 atoms, 320 k-points, spin-polarised): 18 s (bands at 113 k-points) and 18 s (bands at 25 k-points) on 16 vCPUs (AMD EPYC).", "Together these used 1.9 vCPU-hours."]}}